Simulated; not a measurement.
{"formula": "Rb5SrNbP4", "space_group": "Cc", "property": "refractive index and optical absorption", "method": {"name": "r²SCAN+rVV10 by independent particles, moved to HSE06's gap, without excitons, local fields, phonons or spin–orbit coupling", "program": "dft", "known_error": "In our tests on 54 crystals with direct gaps over 1.2 eV, it missed the refractive index measured below the gap by 3% on average, while Abbe numbers were about a quarter too high, and absorption near the edge was often only half the measured."}, "notes": ["The onsets share the error of HSE06's gap. In our tests on 150 semiconductors to which it gave 1 to 4 eV, HSE06 missed the measured gap by 0.3 eV on average, and was up to about 1 eV too narrow in ionic ones.", "Coordinates of k are in the reciprocal axes of the conventional cell.", "The remaining notes are on the crystal's structure and ground state.", "The gap in r²SCAN+rVV10 is typically 20 to 30% too narrow, by our tests."], "caution": "Some of these results are doubtful; see the notes after them.", "values": {"refractive_index_at_long_wavelengths": 2.41, "electronic_permittivity": 5.83, "refractive_index_at_589_nm": 2.95, "refractive_index_at_589_nm_by_polarisation": {"along b": 2.88, "at 45° from a": 2.95, "at 41° from c": 3.01}, "birefringence_at_long_wavelengths": 0.059, "birefringence_at_589_nm": 0.13, "abbe_number": null, "onset_of_direct_absorption_at_1_per_μm_eV": 1.9, "onset_above_band_gap_eV": 0.26, "onset_of_direct_absorption_at_10_per_μm_eV": 2.41, "direct_absorption_at_589_nm_per_μm": 3.3, "efficiency_of_an_ideal_solar_cell_0.5_μm_thick_by_direct_absorption_percent": 22.0}, "structure": {"cell": {"a": 10.354, "b": 18.153, "c": 7.848, "beta": 94.24}, "sites": [["Rb", "4a", 0, 0.0286, 0], ["Rb", "4a", 0.0071, 0.3628, 0.3097], ["Rb", "4a", 0.231, 0.4284, 0.7577], ["Rb", "4a", 0.2943, 0.0678, 0.3425], ["Rb", "4a", 0.2975, 0.2659, 0.4974], ["Sr", "4a", 0.2022, 0.2352, 0.005], ["Nb", "4a", 0.0038, 0.1712, 0.6021], ["P", "4a", 0.0227, 0.1741, 0.2977], ["P", "4a", 0.1912, 0.1103, 0.736], ["P", "4a", 0.3036, 0.3888, 0.1641], ["P", "4a", 0.4971, 0.2042, 0.2093]], "relaxed_in": "r²SCAN+rVV10", "starting_structure": "a guess, made by putting other elements into another crystal's structure, and relaxing or resizing it with learned potentials"}, "ground_state": {"method": "r²SCAN+rVV10", "program": "dft", "energy_above_hull_meV_per_atom": 0, "magnetic_order": "none"}, "notes_on_the_results": {"notes": ["Every transition is moved up by 0.49 eV, which makes the least direct gap 1.73 eV, as in HSE06. The band gap in HSE06 is 1.65 eV, and without phonons nothing is absorbed between the two.", "The transition across r²SCAN+rVV10's least direct gap, at a point near k = (0, 0.6, 0), is weak: its Kane energy 2|p|²/m is 0.01 eV, as a mean over polarisations. The first transition at that point whose mean Kane energy is 1 eV or more lies 1.33 eV higher.", "Some polarisation reaches 1 per μm at 1.86 eV, and at 1.96 eV all of them do, a spread of 0.09 eV. The first polarisation lies at 36° from a and the last at 23° from c, 82° apart.", "Up to 9 eV, the mean ε₂, smoothed by 0.1 eV, has peaks of 6.5 at 2.7 eV, 6.3 at 3.4 eV and 5.9 at 4.4 eV.", "Light of 589 nm lies above the direct gap, so the index there is the real part of a complex one, which we haven't tested and which can change fast with the wavelength. The mean index rises by 0.4944 from 656 to 486 nm, for an Abbe number of 3.9, which doesn't count, since the crystal absorbs at or near those wavelengths.", "Sunlight (AM1.5G) offers 24.2 mA/cm² above the band gap of 1.65 eV, of which a film 500 nm thick on a mirror, with no reflection at its front, absorbs 17.8 by direct transitions. With only the radiative loss of a perfect absorber with that gap, a film's efficiency would be 22.0%."]}, "run_times": {"this_property": ["HSE06 single point with band energies (22 atoms, 12 k-points, bands at 4 k-points): 63 s on 32 vCPUs (Intel Xeon).", "r²SCAN+rVV10 single point with independent-particle optics (22 atoms, 24 k-points, 12-point k-mesh for the optics, 234 bands, k·p interpolation between the k-points): 45 s on 16 vCPUs (Intel Xeon).", "r²SCAN+rVV10 single point with independent-particle optics (22 atoms, 24 k-points, 1 k-point for the optics, 56 empty bands): 51 s on 16 vCPUs (Intel Xeon).", "Together these used 59 vCPU-minutes."]}}